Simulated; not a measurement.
{"formula": "Y4TiO4Se4", "space_group": "C2/m", "property": "dielectric response", "method": {"name": "r²SCAN perturbation theory, at 0 K", "program": "dft", "known_error": "In our tests against measurements, in r²SCAN, electronic permittivities over 5, in transition metals' compounds, were typically 16% too high (12 crystals)."}, "notes": ["In our tests on crystals that have gaps under 1.5 eV and no Pb or Bi, the electronic permittivity was up to 40% off.", "The indices and the reflectance, at normal incidence, hold well below the gap and above the vibrations, and the polarisability is by Clausius and Mossotti's relation. A single permittivity is a mean over directions, and the single index and the reflectance follow from the mean electronic permittivity. The principal indices are listed lowest first, and the birefringence is their spread.", "Tensors have x along a and y in the plane of a and b, and a Born tensor is that of the atom at its site's listed position, with a row for each direction of the field. An element's sites are numbered in the structure's order.", "The listed frequencies are harmonic, at Γ and transverse, with each degenerate set given once, and a negative one is imaginary. Stability away from Γ wasn't calculated."], "caution": "Some of these results are doubtful; see the notes after them.", "structure": {"cell": {"a": 15.686, "b": 3.719, "c": 9.623, "beta": 117.78}, "sites": [["Y", "4i", 0.2227, 0, 0.3284], ["Y", "4i", 0.4745, 0, 0.6688], ["Ti", "2a", 0, 0, 0], ["O", "4i", 0.0519, 0, 0.2223], ["O", "4i", 0.3173, 0, 0.59], ["Se", "4i", 0.1162, 0, 0.6332], ["Se", "4i", 0.3774, 0, 0.9837]], "relaxed_in": "r²SCAN", "starting_structure": "a guess, made by putting other elements into another crystal's structure, and relaxing or resizing it with learned potentials"}, "values": {"static_permittivity": null, "electronic_permittivity": 7.72, "ionic_permittivity": null, "refractive_index": 2.78, "principal_refractive_indices": [2.375, 2.63, 3.257], "birefringence": 0.882, "reflectance_below_the_gap": 0.222, "electronic_polarisability_Å3_per_formula_unit": 41.0, "static_permittivity_tensor": null, "electronic_permittivity_tensor": [[6.46, 0, 0.61], [0, 10.6, 0], [0.61, 0, 6.09]], "born_charges_e": [{"site": "Y1", "mean": 4.15, "tensor": [[4.07, 0, 0.93], [0, 4.35, 0], [0.86, 0, 4.02]]}, {"site": "Y2", "mean": 3.92, "tensor": [[3.68, 0, -0.49], [0, 3.98, 0], [-0.64, 0, 4.09]]}, {"site": "Ti", "mean": 5.9, "tensor": [[3.13, 0, -0.64], [0, 9.71, 0], [0.15, 0, 4.86]]}, {"site": "O1", "mean": -3.01, "tensor": [[-1.97, 0, 0.54], [0, -2.76, 0], [0.44, 0, -4.3]]}, {"site": "O2", "mean": -2.9, "tensor": [[-3.1, 0, -0.09], [0, -2.83, 0], [-0.14, 0, -2.78]]}, {"site": "Se1", "mean": -2.42, "tensor": [[-2.66, 0, -0.26], [0, -2.81, 0], [-0.12, 0, -1.8]]}, {"site": "Se2", "mean": -2.68, "tensor": [[-1.59, 0, -0.31], [0, -4.78, 0], [-0.48, 0, -1.66]]}], "infrared_active_frequencies_cm-1": [-120, 77, 86, 102, 114, 117, 136, 137, 163, 218, 263, 300, 353, 381, 410, 454, 477, 574], "permittivity_that_each_adds": null, "other_optical_frequencies_cm-1": [70, 99, 113, 117, 130, 133, 138, 152, 169, 188, 220, 236, 368, 410, 415, 503, 520, 622], "highest_polar_longitudinal_frequency_cm-1": 640}, "ground_state": {"method": "r²SCAN", "program": "dft", "energy_above_hull_meV_per_atom": 0, "magnetic_order": "none"}, "notes_on_the_results": {"notes": ["The least direct gap is only 0.74 eV in r²SCAN, whose gaps are usually too narrow, so the electronic permittivity and the figures that grow with it may be too large. In our tests r²SCAN's ε∞ was 7% above measurement in GaAs, but 29% in Cu₂O, whose band edge has d states.", "The static permittivity is too unsure to count as a result. A vibration at Γ is imaginary, at 120i cm⁻¹, so in r²SCAN the crystal would distort, unless zero-point motion or heat holds it. The ions' response holds only at a minimum. Moving the atoms along the vibration at 120i cm⁻¹ would lower the space group to C2. From the electrons and the real vibrations alone, the static permittivity would be 20.4 along b, and from 14.8 to 21.4 in the plane of a and c, with a mean of 18.9. That leaves out a polar vibration that came out imaginary or at zero, so a real crystal's value may be far higher for a field along that vibration's dipole.", "The lowest optical vibration's kinetic energy is 81% Ti and 19% Se, and the highest one's 99% O.", "By site, the lowest vibration's kinetic energy is 81% Ti and 19% Se2.", "The structure's symmetry forbids piezoelectricity.", "The remaining notes are on the crystal's structure and ground state.", "At its size, the gap in r²SCAN is typically 20 to 40% too narrow, by our tests, and can be under half the real one."]}, "run_times": {"this_property": ["r²SCAN DFPT Γ-point phonons, permittivity and Born charges with their ground state (13 atoms, 160 k-points, 810-point k-mesh for the density and further k-points of its own for the field's response): 7.6 min on 16 vCPUs (AMD EPYC)."]}}